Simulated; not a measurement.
{"material": "Rh₃Se₈ on InGaAs₂(001)", "family": "metallic compounds on III–V and II–VI semiconductors", "design": {"semiconductor": "InGaAs2", "face": "(001)", "contact": "Rh3Se8"}, "name": "Rh₃Se₈ on InGaAs₂(001)", "semiconductor": "InGaAs2", "semiconductor_face": "(001)", "contact": "Rh3Se8", "contact_structure": "relaxed from COD 9008145", "contact_space_group": "R-3", "spin": "none, so any magnetic order is left out", "terminating_element": null, "segregated_element": null, "method": "Periodic cells of alternating semiconductor and contact, each with two interfaces and its own orientation of the contact, which takes the strain. The learned potential PET-MAD chose each cell's endings and arrangement. Our DFT code then relaxed all but the semiconductor's middle in r²SCAN (PAW, 480 eV). A barrier joins r²SCAN's Fermi level to the bulk's HSE06 band edges through the electrostatic potential in that middle, with spin–orbit coupling in the valence edge. It and the interface energy are means of the cell's two interfaces. The interface energy is against the bulk semiconductor and the strained contact, whose strain energy is the learned potential's, at the chemical potentials given, which are in the middle of any range that is left free, and against the pure element for any added atoms. That with no reservoir has each cell at the potentials that favour it least, of those that the two crystals allow with the difference between the two mixed elements held as given. A relaxation has settled once its forces are under 0.12 eV/Å and the next step promises under 0.03 eV, or once they are under 0.35 eV/Å and two steps have gained under 0.03 eV.", "check_against_measurements": {"summary": "This method failed its comparison with measurements on such contacts. Against 47 published barriers of cleanly laid contacts on III–V crystals, nearly all pure metals and two on an antimony-covered face, it was 0.30 eV off (root mean square), and 0.19 eV too low on average. The difference between two contacts on one crystal was 0.22 eV off, which is worse than the 0.17 eV of predicting none, though the difference between two semiconductors under one metal did beat that. These compounds, the ordered alloys and interface energies are unchecked. So these values are this method's, and aren't known to be a real contact's.", "properties": {}}, "notes": ["arsenic's chemical potential is against its layers as r²SCAN relaxed them, which lie much further apart than in grey arsenic", "every interface is clean and at 0 K; the search lets the outer 3 to 4 Å of each crystal mix, which for a reactive metal can take up most or all of the contact, as that may be only 11 Å thick", "the search is short and can miss the lowest arrangement, and the barriers have no image lowering or band bending", "the k-mesh is shifted to leave out the zone's centre, so states at a band's very edge aren't sampled; a negative barrier means that the Fermi level lies in the band, and its size is rough", "VASP supplied the band edges' small steps from the k-mesh to the true extrema, and the spin–orbit shift", "the two mixed elements' chemical potentials differ as the energies of formation of InAs and GaAs do, or as nearly as the contact allows", "InGaAs₂ is an ordered crystal, which stands for the alloy with equal parts"], "caution": "Some of these results are doubtful; see the notes after them.", "electron_barrier_eV": -0.27, "hole_barrier_eV": 0.79, "hse06_band_gap_eV": 0.52, "interface_energy_J_per_m2": 0.18, "interface_energy_with_no_reservoir_J_per_m2": 0.76, "values_are": "means over the cells", "cells_without_a_result": 0, "barrier_standard_error_eV": 0.14, "barrier_standard_error_is": "from the 0.14 eV by which such a contact's cells usually scatter", "chemical_potentials_against_the_elements_eV": {"In": -0.36, "Ga": -0.49, "As": -0.36, "Rh": -0.84, "Se": -0.31}, "cells": [{"contact_face": "(10-11)", "contact_strains_percent": [-1.8, -3.0], "area_angstrom2": 69.0, "formula": "As32Ga17In22Rh12Se40", "electron_barrier_eV": -0.27, "hole_barrier_eV": 0.79, "interface_energy_J_per_m2": 0.18, "rough_electron_barriers_at_the_semiconductors_upper_and_lower_faces_from_the_field_in_its_middle_eV": [-0.14, -0.41], "k_mesh": [4, 4, 1], "largest_force_eV_per_angstrom": 0.064, "relaxation_settled": true, "thickest_mixed_layer_angstrom": 2.6, "contact_atoms": 52, "contact_atoms_over_3.6_angstrom_from_the_semiconductors": 32, "structure_from_the_learned_potential": {"lattice_angstrom": [[8.308, 0.0, 0.0], [0.0, 8.308, 0.0], [-0.09, -0.046, 41.36]], "species": ["Se", "Se", "Se", "Se", "Rh", "Rh", "Rh", "Rh", "Se", "Se", "Se", "Se", "Se", "Se", "Se", "Se", "In", "In", "In", "In", "As", "As", "As", "As", "In", "Ga", "Ga", "Ga", "Ga", "As", "As", "As", "As", "In", "In", "In", "In", "As", "As", "As", "As", "Ga", "Ga", "Ga", "Ga", "As", "As", "As", "As", "In", "In", "In", "In", "As", "As", "As", "As", "Ga", "Ga", "Ga", "Ga", "As", "As", "As", "As", "In", "In", "In", "In", "As", "As", "As", "As", "Ga", "Ga", "Ga", "Ga", "As", "As", "As", "As", "In", "In", "In", "In", "Se", "Se", "Se", "Se", "Se", "Se", "Se", "Se", "In", "Ga", "Rh", "Rh", "Se", "Se", "Se", "Se", "Se", "Se", "Se", "Se", "Rh", "Rh", "Rh", "Rh", "Se", "Se", "Se", "Se", "Se", "Se", "Se", "Se", "Rh", "Rh", "Se", "Se", "Se", "Se"], "cartesian_positions_angstrom": [[3.888, 4.928, -15.228], [6.998, 5.971, -15.22], [2.91, 1.825, -15.128], [8.029, 0.875, -15.124], [1.785, 8.023, -14.492], [1.767, 3.905, -14.463], [5.937, 8.073, -14.458], [5.955, 3.847, -14.429], [3.887, 6.894, -13.932], [0.678, 5.981, -13.908], [4.836, 1.826, -13.675], [8.049, 2.72, -13.66], [2.242, 4.217, -11.876], [6.122, 4.465, -11.81], [6.331, 8.016, -11.796], [1.929, 8.263, -11.846], [4.054, 6.298, -11.291], [8.34, 6.162, -11.271], [6.262, 2.093, -10.532], [2.095, 2.095, -10.373], [8.302, 2.108, -8.83], [4.198, 2.058, -8.839], [0.504, 6.223, -8.65], [3.656, 6.241, -8.653], [6.231, 6.24, -8.265], [0.098, 0.117, -7.356], [8.406, 4.061, -7.326], [4.057, 0.103, -7.337], [4.062, 4.043, -7.36], [6.236, 8.282, -6.044], [6.228, 4.18, -6.04], [2.073, 0.036, -5.907], [2.089, 4.118, -5.906], [6.231, 6.231, -4.323], [6.231, 2.077, -4.323], [2.077, 6.231, -4.323], [2.077, 2.077, -4.323], [0.0, 6.231, -2.726], [8.308, 2.077, -2.726], [4.154, 6.231, -2.726], [4.154, 2.077, -2.726], [0.0, 0.0, -1.363], [8.308, 4.154, -1.363], [4.154, 0.0, -1.363], [4.154, 4.154, -1.363], [6.231, 8.308, 0.0], [6.231, 4.154, 0.0], [2.077, 0.0, 0.0], [2.077, 4.154, 0.0], [6.231, 6.231, 1.597], [6.231, 2.077, 1.597], [2.077, 6.231, 1.597], [2.077, 2.077, 1.597], [0.0, 6.231, 3.195], [8.308, 2.077, 3.195], [4.154, 6.231, 3.195], [4.154, 2.077, 3.195], [0.0, 0.0, 4.557], [8.308, 4.154, 4.557], [4.154, 0.0, 4.557], [4.154, 4.154, 4.557], [6.233, 8.303, 5.924], [6.231, 4.15, 5.926], [2.075, 0.002, 5.924], [2.077, 4.144, 5.926], [2.07, 6.228, 7.505], [6.225, 2.071, 7.517], [6.234, 6.228, 7.52], [2.074, 2.071, 7.532], [4.145, 6.242, 9.108], [0.006, 6.225, 9.124], [4.157, 2.071, 9.134], [8.297, 2.077, 9.131], [4.15, 4.173, 10.457], [-0.003, 8.304, 10.477], [8.305, 4.155, 10.492], [4.152, 8.299, 10.494], [2.097, 4.084, 11.855], [6.205, 4.133, 11.852], [6.242, 8.208, 11.873], [2.062, 8.256, 11.87], [6.228, 2.004, 13.36], [2.079, 6.143, 13.419], [2.141, 2.003, 13.462], [6.242, 6.143, 13.52], [8.272, 2.656, 14.835], [4.082, 6.694, 14.987], [4.241, 2.222, 15.057], [0.061, 6.386, 15.091], [2.01, 0.491, 16.838], [6.659, 7.897, 16.826], [2.597, 3.82, 16.872], [6.044, 4.716, 16.934], [8.063, 1.759, 17.366], [3.893, 5.876, 17.457], [7.919, 5.993, 17.765], [3.781, 1.834, 17.773], [1.713, 7.082, 18.453], [0.848, 4.013, 18.495], [5.825, 2.953, 18.507], [4.948, 8.107, 18.489], [2.849, 1.802, 20.075], [7.008, 5.958, 20.08], [8.011, 0.825, 20.149], [3.857, 4.992, 20.14], [5.913, 8.03, 20.832], [1.762, 3.877, 20.837], [5.944, 3.867, 20.843], [1.796, 8.021, 20.82], [8.009, 2.754, 21.555], [3.855, 6.911, 21.556], [4.843, 1.8, 21.605], [0.692, 5.955, 21.591], [1.744, 0.696, 23.146], [5.888, 4.819, 23.168], [6.885, 8.064, 23.163], [2.715, 3.907, 23.176], [3.836, 1.8, 23.897], [7.978, 5.941, 23.862], [0.767, 3.804, 24.568], [4.948, 8.004, 24.57], [5.933, 2.896, 24.62], [1.756, 7.081, 24.557]]}, "structure_relaxed_in_r2scan": {"lattice_angstrom": [[8.308, 0.0, 0.0], [0.0, 8.308, 0.0], [-0.126, -0.046, 41.92]], "species": ["Se", "Se", "Se", "Se", "Rh", "Rh", "Rh", "Rh", "Se", "Se", "Se", "Se", "Se", "Se", "Se", "Se", "In", "In", "In", "In", "As", "As", "As", "As", "In", "Ga", "Ga", "Ga", "Ga", "As", "As", "As", "As", "In", "In", "In", "In", "As", "As", "As", "As", "Ga", "Ga", "Ga", "Ga", "As", "As", "As", "As", "In", "In", "In", "In", "As", "As", "As", "As", "Ga", "Ga", "Ga", "Ga", "As", "As", "As", "As", "In", "In", "In", "In", "As", "As", "As", "As", "Ga", "Ga", "Ga", "Ga", "As", "As", "As", "As", "In", "In", "In", "In", "Se", "Se", "Se", "Se", "Se", "Se", "Se", "Se", "In", "Ga", "Rh", "Rh", "Se", "Se", "Se", "Se", "Se", "Se", "Se", "Se", "Rh", "Rh", "Rh", "Rh", "Se", "Se", "Se", "Se", "Se", "Se", "Se", "Se", "Rh", "Rh", "Se", "Se", "Se", "Se"], "cartesian_positions_angstrom": [[3.842, 4.892, -15.411], [6.958, 5.95, -15.473], [2.925, 1.788, -15.361], [8.003, 0.838, -15.377], [1.762, 8.014, -14.68], [1.746, 3.867, -14.676], [5.904, 8.05, -14.9], [5.942, 3.818, -14.817], [3.918, 6.93, -14.177], [0.658, 5.955, -14.128], [4.912, 1.792, -13.946], [7.992, 2.742, -13.951], [2.434, 4.066, -12.096], [6.287, 4.472, -11.463], [6.263, 8.035, -11.419], [1.717, 8.332, -12.022], [3.822, 6.582, -11.459], [8.708, 5.827, -11.387], [6.228, 2.095, -10.214], [2.053, 2.079, -10.388], [8.351, 2.092, -8.684], [4.093, 2.07, -8.702], [0.409, 6.2, -8.636], [3.746, 6.252, -8.647], [6.232, 6.269, -9.345], [0.078, 0.022, -7.308], [8.352, 4.138, -7.272], [4.125, 0.004, -7.292], [4.092, 4.144, -7.315], [6.256, 8.303, -5.967], [6.219, 4.158, -5.965], [2.092, 0.02, -5.885], [2.079, 4.136, -5.881], [6.231, 6.231, -4.323], [6.231, 2.077, -4.323], [2.077, 6.231, -4.323], [2.077, 2.077, -4.323], [0.0, 6.231, -2.726], [8.308, 2.077, -2.726], [4.154, 6.231, -2.726], [4.154, 2.077, -2.726], [0.0, 0.0, -1.363], [8.308, 4.154, -1.363], [4.154, 0.0, -1.363], [4.154, 4.154, -1.363], [6.231, 8.308, 0.0], [6.231, 4.154, 0.0], [2.077, 0.0, 0.0], [2.077, 4.154, 0.0], [6.231, 6.231, 1.597], [6.231, 2.077, 1.597], [2.077, 6.231, 1.597], [2.077, 2.077, 1.597], [0.0, 6.231, 3.195], [8.308, 2.077, 3.195], [4.154, 6.231, 3.195], [4.154, 2.077, 3.195], [0.0, 0.0, 4.557], [8.308, 4.154, 4.557], [4.154, 0.0, 4.557], [4.154, 4.154, 4.557], [6.235, 8.314, 5.916], [6.234, 4.165, 5.916], [2.078, 0.015, 5.914], [2.079, 4.155, 5.917], [2.087, 6.242, 7.5], [6.245, 2.087, 7.509], [6.247, 6.241, 7.519], [2.087, 2.085, 7.527], [4.159, 6.264, 9.092], [0.023, 6.252, 9.102], [4.176, 2.101, 9.105], [8.312, 2.1, 9.114], [4.167, 4.195, 10.453], [0.015, 8.329, 10.473], [8.328, 4.185, 10.48], [4.174, 8.334, 10.473], [2.109, 4.122, 11.826], [6.233, 4.18, 11.812], [6.25, 8.252, 11.835], [2.094, 8.312, 11.824], [6.216, 2.058, 13.346], [2.071, 6.206, 13.389], [2.179, 2.045, 13.462], [6.295, 6.189, 13.5], [8.294, 2.636, 14.827], [4.118, 6.693, 14.953], [4.249, 2.233, 15.0], [0.077, 6.412, 15.004], [2.048, 0.482, 17.041], [6.735, 7.838, 17.058], [2.662, 3.757, 17.094], [6.122, 4.697, 17.087], [8.064, 1.792, 17.381], [3.93, 5.898, 17.392], [7.973, 5.963, 18.04], [3.83, 1.797, 18.025], [1.743, 7.057, 18.658], [0.87, 3.959, 18.693], [5.851, 2.937, 18.687], [4.958, 8.038, 18.656], [2.774, 1.759, 20.306], [6.958, 5.916, 20.323], [7.946, 0.787, 20.37], [3.786, 4.943, 20.397], [5.87, 7.979, 21.07], [1.708, 3.826, 21.116], [5.876, 3.848, 21.085], [1.723, 7.991, 21.1], [7.947, 2.71, 21.786], [3.804, 6.884, 21.796], [4.737, 1.765, 21.796], [0.59, 5.92, 21.839], [1.623, 0.652, 23.412], [5.836, 4.759, 23.4], [6.793, 7.999, 23.395], [2.627, 3.874, 23.457], [3.729, 1.758, 24.08], [7.904, 5.904, 24.152], [0.71, 3.8, 24.88], [4.818, 7.958, 24.707], [5.832, 2.832, 24.798], [1.671, 7.081, 24.879]]}}], "notes_on_the_results": {"notes": ["at electron barriers under 0.17 eV the Fermi level is inside r²SCAN's own conduction band, whose electrons may hold the barrier up", "in its cell the two crystals have mixed, so the interface isn't abrupt: the barrier there is that of the mixed layer found, and not of the contact's own crystal and face, and the interface energy includes the heat of that reaction, as far as this thin cell and short search let it go", "the search could add or remove atoms at the chemical potentials given, as if from a reservoir, and the interface energy includes what that gained; had the two crystals been their only source, with pure elements left over or the alloy's proportions shifted, the same cells would give 0.76 J/m², or less if those elements reacted in turn", "along (001) this ordered alloy is a stack of pure planes, and the search tried only three of each face's four endings, so which parent compound's layer meets the contact, and a surplus of up to a plane, may come from that limit or from only a slight preference", "the calculated gap is 0.2 to 0.4 eV narrower than the measured one"]}, "run_times": ["structure search with the learned potential PET-MAD (123 atoms): 425 s on 16 vCPUs (AMD EPYC).", "r²SCAN relaxation in our DFT code (123 atoms): 423 s on 16 vCPUs (AMD EPYC).", "r²SCAN single point in our DFT code (123 atoms): 1,822 s on 16 vCPUs (AMD EPYC)."]}